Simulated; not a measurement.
{"formula": "IrSF", "space_group": "P3m1", "property": "spin–orbit splittings at the band edges", "method": {"name": "r²SCAN with spin–orbit coupling", "program": "dft", "known_error": "In our tests on 11 semiconductors with no atom heavier than tellurium, r²SCAN's split-off energies were typically 5% under the measured ones (in Carrier and Wei, arXiv:cond-mat/0403409), while its gaps are usually too narrow, and its spin splittings have had only one test against measurement (Sakano et al., arXiv:1205.3005)."}, "notes": ["The bands, and so the gap, were made self-consistent with spin–orbit coupling, with no atom moved.", "Coordinates of k are in the reciprocal axes of the conventional cell.", "The remaining notes are on the crystal's structure and ground state.", "In our tests on compounds of Rh, Ir, Pd, Pt or Au with oxygen or a halogen, the gap in r²SCAN+rVV10 was typically 30 to 50% narrower than HSE06's, which may itself be too wide.", "With spin–orbit coupling a gap in r²SCAN+rVV10 is usually too narrow, so it needn't be nearer the real one than the gap without."], "values": {"r²SCAN_gap_without_the_coupling_eV": 1.45, "r²SCAN_gap_with_the_coupling_eV": 1.19, "valence_top_at": "near k = (0.04, 0.02, 0)", "conduction_bottom_at": "near k = (0, 0.37, 0.31)", "valence_spin_splitting_meV": 130, "valence_spin_splitting_coefficient_α_eV_Å": 0.51, "conduction_spin_splitting_meV": 440}, "structure": {"cell": {"a": 3.35, "c": 4.697}, "sites": [["Ir", "1a", 0, 0, 0], ["S", "1b", "1/3", "2/3", 0.241], ["F", "1c", "2/3", "1/3", 0.7481]], "relaxed_in": "r²SCAN+rVV10", "starting_structure": "a calculated one from the Alexandria database"}, "ground_state": {"method": "r²SCAN+rVV10", "program": "dft", "energy_above_hull_meV_per_atom": 23, "magnetic_order": "none"}, "notes_on_the_results": {"notes": ["Without the coupling, neither edge is a threefold level that lies clear of the other bands, so no split-off energy is given.", "Spins at the valence edge: the band's two branches lie 127 meV apart. The edge lies 0.127 Å⁻¹ from Γ, where time reversal makes them meet, and 37 meV higher than the band there. Near Γ they part by 2αk, with a linear coefficient α of 0.51 eV Å across [0 0 1] and next to nothing along it. The spins circle round the point at right angles to k, in Rashba's pattern. Their component along any one axis makes up at most 50% of their squared length, with each direction of k weighted by its splitting squared. Rashba's pattern makes up 100% of the spins' squared length, with the same weights.", "Spins at the conduction edge: the band's two branches lie 442 meV apart. The edge is a valley away from the k-points at which time reversal makes them meet, so it has no linear coefficient. Of such points the band comes nearest to the edge at L, 355 meV higher, near which its branches part by 2αk, with α of 1.23 eV Å roughly along [2 1 0], 0.95 along [0 1 0], and next to nothing at right angles to both."]}, "run_times": {"this_property": ["r²SCAN single point, 2 runs (3 atoms): 5 s (240 k-points) and 7 s (972 k-points) on 4 vCPUs (AMD EPYC).", "r²SCAN single point with band energies, 2 runs (3 atoms, 240 k-points): 4 s (bands at 17 k-points) and 5 s (bands at 132 k-points) on 4 vCPUs (AMD EPYC).", "r²SCAN+SOC single point with band energies (3 atoms, 240 k-points, with a search for the band edges over many further k-points): 9 s on 4 vCPUs (AMD EPYC).", "Together these used 2.0 vCPU-minutes."]}}